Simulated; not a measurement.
{"formula": "ZrBi2", "space_group": "C2/m", "property": "plasma frequency and Fermi velocity", "method": {"name": "r²SCAN+rVV10", "program": "The DFT code and BoltzTraP2 26.3.1", "known_error": "In our tests on 28 metals, its plasma frequencies missed the measured ones by 13% in the median and were mostly too high, most of all in the magnets Fe and FeSn, at 1.7 and 2.6 times the measured."}, "notes": ["BoltzTraP2 interpolated the bands from 7168 irreducible k-points. The sums over the Fermi surface are at 300 K, without spin–orbit coupling. The plasma frequency is Drude's, unscreened. All electrons are taken to have one mean free path λ, which isn't calculated. Correlations that make electrons heavier are left out."], "caution": "The crystal's structure or ground state is in some doubt; see the notes after the results.", "values": {"plasma_frequency_eV": 2.58, "rms_fermi_velocity_1e5_m_per_s": 4.83, "resistivity_times_mean_free_path_1e-16_ohm_m2": 38.0, "lowest_plasma_frequency_eV": 2.2, "highest_plasma_frequency_eV": 3.2, "resistivity_times_mean_free_path_along_best_axis_1e-16_ohm_m2": 26.5, "resistivity_times_mean_free_path_along_worst_axis_1e-16_ohm_m2": 50.2}, "structure": {"cell": {"a": 10.804, "b": 4.028, "c": 8.214, "beta": 113.59}, "sites": [["Zr", "4i", 0.1592, 0, 0.1673], ["Bi", "4i", 0.1584, 0, 0.5481], ["Bi", "4i", 0.4373, 0, 0.149]], "relaxed_in": "r²SCAN+rVV10", "starting_structure": "a calculated one from the Alexandria database"}, "ground_state": {"method": "r²SCAN+rVV10", "program": "dft", "energy_above_hull_meV_per_atom": 35, "magnetic_order": "none"}, "notes_on_the_results": {"notes": ["The plasma frequency is 3.20 eV at 3° from [10−1], 2.21 along b and 2.20 at 20° from [101], with a root mean square of 2.58. On their own k-mesh, these sums have 0.30 states per eV and atom at the Fermi level.", "The resistivity times λ is 26.5 × 10⁻¹⁶ Ω m² at 3° from [10−1], 46.9 at 20° from [101] and 50.2 along b, with a harmonic mean of 38.0.", "The remaining notes are on the crystal's structure and ground state.", "The crystal lies 35 meV per atom above another structure of this formula, one from the Materials Project in space group Pnnm."]}, "run_times": {"this_property": ["r²SCAN+rVV10 single point with band energies, 11 runs (6 atoms, 288 k-points): from 7 s (bands at 320 k-points) to 88 s (bands at 2,620 k-points) on 16 vCPUs, summing to 5.3 min.", "BoltzTraP2, band interpolation and Boltzmann transport, 4 runs (6 atoms, 4 bands): from 3 s (134 irreducible k-points) to 32 s (2,620 irreducible k-points) on 4 vCPUs (AMD EPYC), summing to 43 s.", "BoltzTraP2, band interpolation and Boltzmann transport (6 atoms, 4 bands, 7,168 irreducible k-points): 1.9 min on 32 vCPUs (Intel Xeon).", "Together these used 2.5 vCPU-hours."]}}